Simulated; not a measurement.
{"formula": "La2ScAlS6", "space_group": "P2_1/c", "property": "infrared spectrum", "method": {"name": "r²SCAN, from the harmonic vibrations at Γ and the Born charges", "program": "dft", "known_error": "In our tests of r²SCAN on 200 measured infrared and Raman lines of 41 crystals, half of the frequencies were within 1.6% and nine in ten within 7%, soft ones worst, but no intensity was compared with a measurement."}, "notes": ["By symmetry, the optical modes are 12Ag + 12Bg, seen in Raman spectra alone; and 17Au + 16Bu, seen in infrared spectra alone.", "Only a few kinds of bond are examined in naming a mode's motion, so it may also stretch others.", "The lines are at their harmonic, transverse frequencies. Stability away from Γ wasn't calculated. Intensities are areas, averaged over directions and for a mole of the formula as it's written. A relative one has the largest as 100, and is null where symmetry forbids the line. Brackets give the direction of the field that is absorbed. Only the main shares of the kinetic energy are given.", "The remaining notes are on the crystal's structure and ground state.", "The gap in r²SCAN is typically 20 to 30% too narrow, by our tests."], "caution": "Some of these results are doubtful; see the notes after them.", "structure": {"cell": {"a": 6.523, "b": 7.056, "c": 11.451, "beta": 124.4}, "sites": [["La", "4e", 0.282, 0.0912, 0.752], ["Sc", "2a", 0, 0, 0], ["Al", "2d", 0.5, 0, 0.5], ["S", "4e", 0.1547, 0.0204, 0.2585], ["S", "4e", 0.2449, 0.6839, 0.0508], ["S", "4e", 0.3709, 0.1977, 0.052]], "relaxed_in": "r²SCAN", "starting_structure": "a calculated one from the Alexandria database"}, "values": {"infrared_active_lines": 33, "strongest_line_cm-1": 219, "its_intensity_km_per_mol": 1317, "total_intensity_km_per_mol": 7640, "highest_polar_longitudinal_frequency_cm-1": 410, "lines": [{"frequency_cm-1": 68, "symmetry": "Au (∥ b)", "relative_intensity": 0, "raman_active": false, "kinetic_energy": "La 71%, S 19%"}, {"frequency_cm-1": 78, "symmetry": "Bg", "relative_intensity": null, "raman_active": true, "kinetic_energy": "La 93%"}, {"frequency_cm-1": 80, "symmetry": "Ag", "relative_intensity": null, "raman_active": true, "kinetic_energy": "La 90%"}, {"frequency_cm-1": 83, "symmetry": "Au (∥ b)", "relative_intensity": 0, "raman_active": false, "kinetic_energy": "La 85%"}, {"frequency_cm-1": 89, "symmetry": "Bu (⊥ b)", "relative_intensity": 0, "raman_active": false, "kinetic_energy": "La 72%, S 18%"}, {"frequency_cm-1": 91, "symmetry": "Ag", "relative_intensity": null, "raman_active": true, "kinetic_energy": "La 97%"}, {"frequency_cm-1": 99, "symmetry": "Ag", "relative_intensity": null, "raman_active": true, "kinetic_energy": "La 90%"}, {"frequency_cm-1": 108, "symmetry": "Bg", "relative_intensity": null, "raman_active": true, "kinetic_energy": "La 81%, S 19%"}, {"frequency_cm-1": 116, "symmetry": "Bu (⊥ b)", "relative_intensity": 10, "raman_active": false, "kinetic_energy": "La 35%, Sc 30%, S 24%"}, {"frequency_cm-1": 117, "symmetry": "Bg", "relative_intensity": null, "raman_active": true, "kinetic_energy": "La 90%"}, {"frequency_cm-1": 119, "symmetry": "Au (∥ b)", "relative_intensity": 0, "raman_active": false, "kinetic_energy": "S 39%, Sc 26%, La 23%"}, {"frequency_cm-1": 123, "symmetry": "Bu (⊥ b)", "relative_intensity": 10, "raman_active": false, "kinetic_energy": "La 34%, S 25%, Sc 24%"}, {"frequency_cm-1": 127, "symmetry": "Bu (⊥ b)", "relative_intensity": 20, "raman_active": false, "kinetic_energy": "S 54%, La 20%, Sc 17%"}, {"frequency_cm-1": 137, "symmetry": "Au (∥ b)", "relative_intensity": 0, "raman_active": false, "kinetic_energy": "La 32%, Sc 31%, S 20%"}, {"frequency_cm-1": 153, "symmetry": "Au (∥ b)", "relative_intensity": 0, "raman_active": false, "kinetic_energy": "S 36%, Sc 31%, Al 29%"}, {"frequency_cm-1": 160, "symmetry": "Ag", "relative_intensity": null, "raman_active": true, "kinetic_energy": "S 93%"}, {"frequency_cm-1": 167, "symmetry": "Bg", "relative_intensity": null, "raman_active": true, "kinetic_energy": "S 92%"}, {"frequency_cm-1": 167, "symmetry": "Au (∥ b)", "relative_intensity": 24, "raman_active": false, "kinetic_energy": "S 72%"}, {"frequency_cm-1": 171, "symmetry": "Au (∥ b)", "relative_intensity": 24, "raman_active": false, "kinetic_energy": "S 69%, Sc 20%"}, {"frequency_cm-1": 172, "symmetry": "Bu (⊥ b)", "relative_intensity": 84, "raman_active": false, "kinetic_energy": "S 43%, Sc 28%, Al 27%"}, {"frequency_cm-1": 174, "symmetry": "Bg", "relative_intensity": null, "raman_active": true, "kinetic_energy": "S 95%"}, {"frequency_cm-1": 178, "symmetry": "Ag", "relative_intensity": null, "raman_active": true, "kinetic_energy": "S 98%"}, {"frequency_cm-1": 178, "symmetry": "Bu (⊥ b)", "relative_intensity": 3, "raman_active": false, "kinetic_energy": "S 96%"}, {"frequency_cm-1": 190, "symmetry": "Ag", "relative_intensity": null, "raman_active": true, "kinetic_energy": "S 99%"}, {"frequency_cm-1": 190, "symmetry": "Au (∥ b)", "relative_intensity": 29, "raman_active": false, "kinetic_energy": "S 87%"}, {"frequency_cm-1": 194, "symmetry": "Bu (⊥ b)", "relative_intensity": 19, "raman_active": false, "kinetic_energy": "S 55%, Sc 27%, Al 18%"}, {"frequency_cm-1": 195, "symmetry": "Bg", "relative_intensity": null, "raman_active": true, "kinetic_energy": "S 93%"}, {"frequency_cm-1": 205, "symmetry": "Bg", "relative_intensity": null, "raman_active": true, "kinetic_energy": "S 94%"}, {"frequency_cm-1": 206, "symmetry": "Bu (⊥ b)", "relative_intensity": 42, "raman_active": false, "kinetic_energy": "S 62%, Sc 18%"}, {"frequency_cm-1": 207, "symmetry": "Au (∥ b)", "relative_intensity": 6, "raman_active": false, "kinetic_energy": "S 66%, Sc 24%"}, {"frequency_cm-1": 219, "symmetry": "Au (∥ b)", "relative_intensity": 100, "raman_active": false, "kinetic_energy": "S 66%, Al 25%"}, {"frequency_cm-1": 221, "symmetry": "Bu (⊥ b)", "relative_intensity": 46, "raman_active": false, "kinetic_energy": "S 69%"}, {"frequency_cm-1": 227, "symmetry": "Au (∥ b)", "relative_intensity": 3, "raman_active": false, "kinetic_energy": "S 70%"}, {"frequency_cm-1": 228, "symmetry": "Ag", "relative_intensity": null, "raman_active": true, "kinetic_energy": "S 96%"}, {"frequency_cm-1": 233, "symmetry": "Ag", "relative_intensity": null, "raman_active": true, "kinetic_energy": "S 95%"}, {"frequency_cm-1": 239, "symmetry": "Bg", "relative_intensity": null, "raman_active": true, "kinetic_energy": "S 98%"}, {"frequency_cm-1": 244, "symmetry": "Ag", "relative_intensity": null, "raman_active": true, "kinetic_energy": "S 99%"}, {"frequency_cm-1": 249, "symmetry": "Bu (⊥ b)", "relative_intensity": 4, "raman_active": false, "kinetic_energy": "S 37%, Al 37%, Sc 26%", "motion": "stretches Al–S"}, {"frequency_cm-1": 256, "symmetry": "Ag", "relative_intensity": null, "raman_active": true, "kinetic_energy": "S 98%"}, {"frequency_cm-1": 259, "symmetry": "Au (∥ b)", "relative_intensity": 0, "raman_active": false, "kinetic_energy": "S 55%, Al 22%, Sc 20%", "motion": "stretches Al–S"}, {"frequency_cm-1": 262, "symmetry": "Bu (⊥ b)", "relative_intensity": 2, "raman_active": false, "kinetic_energy": "S 83%"}, {"frequency_cm-1": 268, "symmetry": "Bg", "relative_intensity": null, "raman_active": true, "kinetic_energy": "S 96%"}, {"frequency_cm-1": 273, "symmetry": "Ag", "relative_intensity": null, "raman_active": true, "kinetic_energy": "S 99%"}, {"frequency_cm-1": 282, "symmetry": "Bg", "relative_intensity": null, "raman_active": true, "kinetic_energy": "S 99%"}, {"frequency_cm-1": 285, "symmetry": "Bu (⊥ b)", "relative_intensity": 12, "raman_active": false, "kinetic_energy": "S 65%, Al 17%, Sc 17%"}, {"frequency_cm-1": 295, "symmetry": "Au (∥ b)", "relative_intensity": 5, "raman_active": false, "kinetic_energy": "S 66%, Sc 17%, Al 15%", "motion": "stretches Sc–S"}, {"frequency_cm-1": 300, "symmetry": "Au (∥ b)", "relative_intensity": 15, "raman_active": false, "kinetic_energy": "Al 47%, S 41%", "motion": "stretches Al–S"}, {"frequency_cm-1": 301, "symmetry": "Bu (⊥ b)", "relative_intensity": 20, "raman_active": false, "kinetic_energy": "S 44%, Al 44%", "motion": "stretches Al–S"}, {"frequency_cm-1": 309, "symmetry": "Au (∥ b)", "relative_intensity": 1, "raman_active": false, "kinetic_energy": "S 58%, Sc 32%", "motion": "stretches Sc–S"}, {"frequency_cm-1": 310, "symmetry": "Bu (⊥ b)", "relative_intensity": 24, "raman_active": false, "kinetic_energy": "S 60%, Sc 25%", "motion": "stretches Sc–S"}, {"frequency_cm-1": 321, "symmetry": "Bu (⊥ b)", "relative_intensity": 7, "raman_active": false, "kinetic_energy": "S 37%, Sc 35%, Al 23%", "motion": "stretches Sc–S"}, {"frequency_cm-1": 329, "symmetry": "Bg", "relative_intensity": null, "raman_active": true, "kinetic_energy": "S 99%", "motion": "stretches Sc–S"}, {"frequency_cm-1": 330, "symmetry": "Au (∥ b)", "relative_intensity": 0, "raman_active": false, "kinetic_energy": "S 66%, Sc 28%", "motion": "stretches Sc–S"}, {"frequency_cm-1": 343, "symmetry": "Bu (⊥ b)", "relative_intensity": 66, "raman_active": false, "kinetic_energy": "S 55%, Al 43%", "motion": "stretches Al–S"}, {"frequency_cm-1": 344, "symmetry": "Bg", "relative_intensity": null, "raman_active": true, "kinetic_energy": "S 98%"}, {"frequency_cm-1": 345, "symmetry": "Au (∥ b)", "relative_intensity": 0, "raman_active": false, "kinetic_energy": "Al 65%, S 29%", "motion": "stretches Al–S"}, {"frequency_cm-1": 359, "symmetry": "Ag", "relative_intensity": null, "raman_active": true, "kinetic_energy": "S 100%", "motion": "stretches Sc–S and Al–S"}]}, "ground_state": {"method": "r²SCAN", "program": "dft", "energy_above_hull_meV_per_atom": 28, "magnetic_order": "none"}, "notes_on_the_results": {"notes": ["The second strongest line, at 172 cm⁻¹, is 84% as strong as the strongest, so a small error could make them change places.", "The Born charges, as means over directions and each element's atoms, are 4.24 for La, 4.07 for Sc, 3.78 for Al and −2.72 for S. A line's dipole needn't follow from the mean Born charges, since their principal values run from −3.53 to −1.88 for S."]}, "run_times": {"this_property": ["r²SCAN DFPT Γ-point phonons, permittivity and Born charges with their ground state (20 atoms, 36 k-points, further k-points of its own for the field's response): 1.7 min on 16 vCPUs (Intel Xeon)."]}}